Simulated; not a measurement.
{"series": "interstitial H in a stack of amorphous La₂O₃ on amorphous HfO₂, by its depth at interface 1, amorphous La₂O₃ under amorphous HfO₂", "what_changes": "its depth, and with it the local bonds and strain, and the potential of any built-in field, which in a glass is an accident of this small cell", "about": "These values are gathered from the members' own records, and the series may have further members that aren't given here. A pair of members is compared in the methods that have both. The methods disagree on it if two put it in opposite orders, each by more than any stated margin, and it's otherwise too close to tell if one is within that margin. Signs are counted likewise. A percentage is null where the mean size is within the margin. Agreement between methods doesn't show that they're right.", "quantities": [{"quantity": "the formation energy of charge 0, in eV, with atoms exchanged with their elements"}, {"quantity": "the level +1/0, in eV over the valence edge of amorphous La₂O₃", "methods_and_checks": ["Plane-wave PAW DFT, with waves that fade out about a cutoff of 510 eV and end at 561, the one k-point (¼, ¼, ¼) and 0.01 eV of Gaussian smearing. The meta-GGA r²SCAN and the screened hybrid HSE06 each relaxed all the atoms, at a fixed lattice. Each cell is a periodic stack of 200 to 350 atoms or so, and a charge's images are corrected for in a model of layered dielectrics. Each charge has the lowest form that a search found near that site with the charge kept at the defect. Where a level lies outside the stack's gap, one of its charges is only metastable, and may lie several eV over a form that gives its carrier to the bands. A layer's band edges are calculated apart, in the same functional on a k-mesh, and lined up by the potential at its inner atoms. They are the bulk material's, and lack a thin layer's confinement, though a monolayer's are those of the lone sheet. A crystal's have r²SCAN's shift from spin–orbit coupling, which nothing else has, and a glass's lie in the tails of its bands. Against 10 measured levels of dangling bonds at Si and SiC under SiO₂, HSE06 was 0.58 eV off on average (28% of the gap). That failed our check, as it did no better between like cases than predicting no change. On Si its +1/0 levels were on average 0.31 eV too low (28%), and its 0/−1 levels 0.13 eV too high (12%). On SiC those of a C adatom over a second-layer C, which may not be the measured centre, were 2.01 eV too high (62%). Against 46 measured levels of main-group defects in bulk crystals, placed in the middle of such stacks' channels, HSE06 gave a value for 43, and was 0.13 eV off on average (7% of the gap). That missed our marks, but beat predicting no change between like cases. Against 24 measured levels of transition metals placed likewise, HSE06 was 0.18 eV off on average (13% of the gap). That passed our check. Against 9 measured levels in insulators, which are less surely assigned, HSE06 gave a value for 7, and was 0.54 eV off on average (8% of the insulator's calculated gap), mostly too low. That missed our marks, but beat predicting no change between like cases. Against 36 measured valence offsets at insulators, HSE06 was 0.73 eV off on average (36% of their size), mostly too low. That missed our marks, but beat predicting no change between like cases. HSE06's isotropic hyperfine couplings were a median of 22% from 9 measured ones. That missed our marks, but beat predicting no change between like cases."], "members": [{"member": "in charge +1, 5.4 Å into the amorphous La₂O₃ from interface 2, amorphous La₂O₃ over amorphous HfO₂; in charge 0, 5.3 Å into the amorphous La₂O₃ from interface 2, amorphous La₂O₃ over amorphous HfO₂ (started beside O51)", "note": "In HSE06 these two charges are never the lowest together. In HSE06 these atoms have left their sites in the clean stack, by up to 1.6 Å: in charge 0 and −1, O51. The energies and levels of such a charge include that rearrangement. In charge 0 the atoms ended in different forms in HSE06 and r²SCAN, so part of their difference is one of structure. In HSE06's charge 0 and −1 the stack has rebonded well beyond the defect, and an atom over 5 Å away has moved by over 1 Å. Its energy and levels include that rearrangement. In HSE06's charge 0 the H is no atom or hydride, but still a proton on an anion, and each electron beyond charge +1 lies on the stack's own atoms beside it.", "HSE06": 3.97, "HISS": 4.44, "TASK": 4.18, "r²SCAN": 3.53}, {"member": "in charge +1, 6.0 Å into the amorphous La₂O₃ from interface 2, amorphous La₂O₃ over amorphous HfO₂; in charge 0, 6.3 Å into the amorphous La₂O₃ from interface 2, amorphous La₂O₃ over amorphous HfO₂ (started beside O64)", "note": "In HSE06 these two charges are never the lowest together. In HSE06's charge 0 the H is no atom or hydride, but still a proton on an anion, and each electron beyond charge +1 lies on the stack's own atoms beside it.", "HSE06": 4.04, "HISS": 4.57, "TASK": 3.92, "r²SCAN": 3.36}, {"member": "in charge +1, 1.8 Å into the amorphous La₂O₃ from interface 1, amorphous La₂O₃ under amorphous HfO₂; in charge 0, 1.2 Å into the amorphous La₂O₃ from interface 1, amorphous La₂O₃ under amorphous HfO₂ (started beside O67)", "note": "In HSE06 these two charges are never the lowest together. In HSE06 these atoms have left their sites in the clean stack, by up to 1.7 Å: in charge +1, O51; in charge 0, O75. The energies and levels of such a charge include that rearrangement. In HSE06's charge 0 the H is no atom or hydride, but still a proton on an anion, and each electron beyond charge +1 lies on the stack's own atoms beside it. In HSE06's charge 0 and −1 the atoms that have moved or rebonded reach nearly or right across the cell, so that form may need its own periodic images. ", "HSE06": 4.11, "HISS": 4.73, "TASK": 3.6, "r²SCAN": 3.33}, {"member": "in charge +1, 0.2 Å into the amorphous La₂O₃ from interface 1, amorphous La₂O₃ under amorphous HfO₂; in charge 0, 0.1 Å into the amorphous La₂O₃ from interface 1, amorphous La₂O₃ under amorphous HfO₂ (started beside O65)", "note": "In HSE06 these two charges are never the lowest together. In HSE06's charge 0 the H is no atom or hydride, but still a proton on an anion, and each electron beyond charge +1 lies on the stack's own atoms beside it.", "HSE06": 4.2, "HISS": 4.78, "TASK": 3.76, "r²SCAN": 3.49}, {"member": "in charge +1, 2.6 Å into the amorphous HfO₂ from interface 1, amorphous La₂O₃ under amorphous HfO₂; in charge 0, 0.7 Å into the amorphous La₂O₃ from interface 1, amorphous La₂O₃ under amorphous HfO₂ (started beside O190)", "note": "In HSE06 these two charges are never the lowest together. In HSE06's charge −1 the atoms that have moved or rebonded reach nearly or right across the cell, so that form may need its own periodic images. A cell of twice the area gave no check of it.", "TASK": 4.05}, {"member": "in charge +1, 2.6 Å into the amorphous HfO₂ from interface 1, amorphous La₂O₃ under amorphous HfO₂; in charge 0, 2.6 Å into the amorphous HfO₂ from interface 1, amorphous La₂O₃ under amorphous HfO₂ (started beside O42)", "note": "In HSE06 these two charges are never the lowest together. In charge −1 the atoms ended in different forms in HSE06 and r²SCAN, so part of their difference is one of structure. In HSE06's charge 0 the H is no atom or hydride, but still a proton on an anion, and each electron beyond charge +1 lies on the stack's own atoms beside it. In a cell of twice the area, charge +1 relaxed to other bonds, which is part of its change there. In a cell of twice the area, charge 0 didn't stay at the defect or gave no result, so it may be bound only by the small cell.", "HSE06": 4.21, "HISS": 4.81, "TASK": 3.9, "r²SCAN": 3.53}, {"member": "in charge +1, 2.1 Å into the amorphous HfO₂ from interface 1, amorphous La₂O₃ under amorphous HfO₂; in charge 0, 3.8 Å into the amorphous HfO₂ from interface 1, amorphous La₂O₃ under amorphous HfO₂ (started beside O147)", "note": "In HSE06 these two charges are never the lowest together.", "HSE06": 4.96, "HISS": 5.61, "TASK": 4.6, "r²SCAN": 4.13}, {"member": "in charge +1, 5.8 Å into the amorphous HfO₂ from interface 1, amorphous La₂O₃ under amorphous HfO₂; in charge 0, 5.2 Å into the amorphous HfO₂ from interface 1, amorphous La₂O₃ under amorphous HfO₂ (started beside O183)", "note": "In HSE06 these two charges are never the lowest together. In HSE06's charge 0 the H is no atom or hydride, but still a proton on an anion, and each electron beyond charge +1 lies on the stack's own atoms beside it.", "HSE06": 4.77, "HISS": 5.36, "TASK": 4.52, "r²SCAN": 4.0}]}, {"quantity": "the level 0/−1, in eV over the valence edge of amorphous La₂O₃", "methods_and_checks": ["Plane-wave PAW DFT, with waves that fade out about a cutoff of 510 eV and end at 561, the one k-point (¼, ¼, ¼) and 0.01 eV of Gaussian smearing. The meta-GGA r²SCAN and the screened hybrid HSE06 each relaxed all the atoms, at a fixed lattice. Each cell is a periodic stack of 200 to 350 atoms or so, and a charge's images are corrected for in a model of layered dielectrics. Each charge has the lowest form that a search found near that site with the charge kept at the defect. Where a level lies outside the stack's gap, one of its charges is only metastable, and may lie several eV over a form that gives its carrier to the bands. A layer's band edges are calculated apart, in the same functional on a k-mesh, and lined up by the potential at its inner atoms. They are the bulk material's, and lack a thin layer's confinement, though a monolayer's are those of the lone sheet. A crystal's have r²SCAN's shift from spin–orbit coupling, which nothing else has, and a glass's lie in the tails of its bands. Against 10 measured levels of dangling bonds at Si and SiC under SiO₂, HSE06 was 0.58 eV off on average (28% of the gap). That failed our check, as it did no better between like cases than predicting no change. On Si its +1/0 levels were on average 0.31 eV too low (28%), and its 0/−1 levels 0.13 eV too high (12%). On SiC those of a C adatom over a second-layer C, which may not be the measured centre, were 2.01 eV too high (62%). Against 46 measured levels of main-group defects in bulk crystals, placed in the middle of such stacks' channels, HSE06 gave a value for 43, and was 0.13 eV off on average (7% of the gap). That missed our marks, but beat predicting no change between like cases. Against 24 measured levels of transition metals placed likewise, HSE06 was 0.18 eV off on average (13% of the gap). That passed our check. Against 9 measured levels in insulators, which are less surely assigned, HSE06 gave a value for 7, and was 0.54 eV off on average (8% of the insulator's calculated gap), mostly too low. That missed our marks, but beat predicting no change between like cases. Against 36 measured valence offsets at insulators, HSE06 was 0.73 eV off on average (36% of their size), mostly too low. That missed our marks, but beat predicting no change between like cases. HSE06's isotropic hyperfine couplings were a median of 22% from 9 measured ones. That missed our marks, but beat predicting no change between like cases."], "members": [{"member": "in charge 0, 5.3 Å into the amorphous La₂O₃ from interface 2, amorphous La₂O₃ over amorphous HfO₂; in charge −1, 5.5 Å into the amorphous La₂O₃ from interface 2, amorphous La₂O₃ over amorphous HfO₂ (started beside O51)", "note": "In HSE06 these two charges are never the lowest together. In HSE06 these atoms have left their sites in the clean stack, by up to 1.6 Å: in charge 0 and −1, O51. The energies and levels of such a charge include that rearrangement. In charge 0 the atoms ended in different forms in HSE06 and r²SCAN, so part of their difference is one of structure. In HSE06's charge 0 and −1 the stack has rebonded well beyond the defect, and an atom over 5 Å away has moved by over 1 Å. Its energy and levels include that rearrangement. In HSE06's charge 0 the H is no atom or hydride, but still a proton on an anion, and each electron beyond charge +1 lies on the stack's own atoms beside it.", "HSE06": 1.93, "HISS": 2.39, "TASK": 0.81, "r²SCAN": 0.95}, {"member": "in charge 0, 6.3 Å into the amorphous La₂O₃ from interface 2, amorphous La₂O₃ over amorphous HfO₂; in charge −1, 3.4 Å into the amorphous La₂O₃ from interface 1, amorphous La₂O₃ under amorphous HfO₂ (started beside O64)", "note": "In HSE06 these two charges are never the lowest together. In HSE06's charge 0 the H is no atom or hydride, but still a proton on an anion, and each electron beyond charge +1 lies on the stack's own atoms beside it.", "HSE06": 2.24, "HISS": 2.79, "TASK": 0.96, "r²SCAN": 1.43}, {"member": "in charge 0, 1.2 Å into the amorphous La₂O₃ from interface 1, amorphous La₂O₃ under amorphous HfO₂; in charge −1, 2.1 Å into the amorphous La₂O₃ from interface 1, amorphous La₂O₃ under amorphous HfO₂ (started beside O67)", "note": "In HSE06 these two charges are never the lowest together. In HSE06 these atoms have left their sites in the clean stack, by up to 1.7 Å: in charge +1, O51; in charge 0, O75. The energies and levels of such a charge include that rearrangement. In HSE06's charge 0 the H is no atom or hydride, but still a proton on an anion, and each electron beyond charge +1 lies on the stack's own atoms beside it. In HSE06's charge 0 and −1 the atoms that have moved or rebonded reach nearly or right across the cell, so that form may need its own periodic images. ", "HSE06": 1.92, "HISS": 2.37, "TASK": 0.92}, {"member": "in charge 0, 0.1 Å into the amorphous La₂O₃ from interface 1, amorphous La₂O₃ under amorphous HfO₂; in charge −1, 0.9 Å into the amorphous La₂O₃ from interface 1, amorphous La₂O₃ under amorphous HfO₂ (started beside O65)", "note": "In HSE06 these two charges are never the lowest together. In HSE06's charge 0 the H is no atom or hydride, but still a proton on an anion, and each electron beyond charge +1 lies on the stack's own atoms beside it.", "HSE06": 2.02, "HISS": 2.4, "TASK": 1.58, "r²SCAN": 1.37}, {"member": "in charge 0, 0.7 Å into the amorphous La₂O₃ from interface 1, amorphous La₂O₃ under amorphous HfO₂; in charge −1, 0.4 Å into the amorphous La₂O₃ from interface 1, amorphous La₂O₃ under amorphous HfO₂ (started beside O190)", "note": "In HSE06 these two charges are never the lowest together. In HSE06's charge −1 the atoms that have moved or rebonded reach nearly or right across the cell, so that form may need its own periodic images. A cell of twice the area gave no check of it.", "HSE06": 1.09, "HISS": 1.44, "TASK": 0.42, "r²SCAN": 0.52}, {"member": "in charge 0, 2.6 Å into the amorphous HfO₂ from interface 1, amorphous La₂O₃ under amorphous HfO₂; in charge −1, 0.9 Å into the amorphous La₂O₃ from interface 1, amorphous La₂O₃ under amorphous HfO₂ (started beside O42)", "note": "In HSE06 these two charges are never the lowest together. In charge −1 the atoms ended in different forms in HSE06 and r²SCAN, so part of their difference is one of structure. In HSE06's charge 0 the H is no atom or hydride, but still a proton on an anion, and each electron beyond charge +1 lies on the stack's own atoms beside it. In a cell of twice the area, charge +1 relaxed to other bonds, which is part of its change there. In a cell of twice the area, charge 0 didn't stay at the defect or gave no result, so it may be bound only by the small cell.", "HSE06": 1.54, "HISS": 1.89, "TASK": 1.0, "r²SCAN": 0.76}, {"member": "in charge 0, 3.8 Å into the amorphous HfO₂ from interface 1, amorphous La₂O₃ under amorphous HfO₂; in charge −1, 0.2 Å into the amorphous HfO₂ from interface 1, amorphous La₂O₃ under amorphous HfO₂ (started beside O147)", "note": "In HSE06 these two charges are never the lowest together.", "HSE06": 1.06, "HISS": 1.44, "TASK": 0.32}, {"member": "in charge 0, 5.2 Å into the amorphous HfO₂ from interface 1, amorphous La₂O₃ under amorphous HfO₂; in charge −1, 6.0 Å into the amorphous HfO₂ from interface 1, amorphous La₂O₃ under amorphous HfO₂ (started beside O183)", "note": "In HSE06 these two charges are never the lowest together. In HSE06's charge 0 the H is no atom or hydride, but still a proton on an anion, and each electron beyond charge +1 lies on the stack's own atoms beside it.", "HSE06": 1.2, "HISS": 1.55, "TASK": 0.28, "r²SCAN": 0.58}]}, {"quantity": "the formation energy of charge +1, in eV, with atoms exchanged with their elements and the Fermi level at the valence edge of amorphous La₂O₃"}, {"quantity": "the level +1/−1, in eV over the valence edge of amorphous La₂O₃", "methods_and_checks": ["Plane-wave PAW DFT, with waves that fade out about a cutoff of 510 eV and end at 561, the one k-point (¼, ¼, ¼) and 0.01 eV of Gaussian smearing. The meta-GGA r²SCAN and the screened hybrid HSE06 each relaxed all the atoms, at a fixed lattice. Each cell is a periodic stack of 200 to 350 atoms or so, and a charge's images are corrected for in a model of layered dielectrics. Each charge has the lowest form that a search found near that site with the charge kept at the defect. Where a level lies outside the stack's gap, one of its charges is only metastable, and may lie several eV over a form that gives its carrier to the bands. A layer's band edges are calculated apart, in the same functional on a k-mesh, and lined up by the potential at its inner atoms. They are the bulk material's, and lack a thin layer's confinement, though a monolayer's are those of the lone sheet. A crystal's have r²SCAN's shift from spin–orbit coupling, which nothing else has, and a glass's lie in the tails of its bands. Against 10 measured levels of dangling bonds at Si and SiC under SiO₂, HSE06 was 0.58 eV off on average (28% of the gap). That failed our check, as it did no better between like cases than predicting no change. On Si its +1/0 levels were on average 0.31 eV too low (28%), and its 0/−1 levels 0.13 eV too high (12%). On SiC those of a C adatom over a second-layer C, which may not be the measured centre, were 2.01 eV too high (62%). Against 46 measured levels of main-group defects in bulk crystals, placed in the middle of such stacks' channels, HSE06 gave a value for 43, and was 0.13 eV off on average (7% of the gap). That missed our marks, but beat predicting no change between like cases. Against 24 measured levels of transition metals placed likewise, HSE06 was 0.18 eV off on average (13% of the gap). That passed our check. Against 9 measured levels in insulators, which are less surely assigned, HSE06 gave a value for 7, and was 0.54 eV off on average (8% of the insulator's calculated gap), mostly too low. That missed our marks, but beat predicting no change between like cases. Against 36 measured valence offsets at insulators, HSE06 was 0.73 eV off on average (36% of their size), mostly too low. That missed our marks, but beat predicting no change between like cases. HSE06's isotropic hyperfine couplings were a median of 22% from 9 measured ones. That missed our marks, but beat predicting no change between like cases."], "members": [{"member": "in charge +1, 5.4 Å into the amorphous La₂O₃ from interface 2, amorphous La₂O₃ over amorphous HfO₂; in charge −1, 5.5 Å into the amorphous La₂O₃ from interface 2, amorphous La₂O₃ over amorphous HfO₂ (started beside O51)", "note": "In HSE06 these atoms have left their sites in the clean stack, by up to 1.6 Å: in charge 0 and −1, O51. The energies and levels of such a charge include that rearrangement. In charge 0 the atoms ended in different forms in HSE06 and r²SCAN, so part of their difference is one of structure. In HSE06's charge 0 and −1 the stack has rebonded well beyond the defect, and an atom over 5 Å away has moved by over 1 Å. Its energy and levels include that rearrangement. In HSE06's charge 0 the H is no atom or hydride, but still a proton on an anion, and each electron beyond charge +1 lies on the stack's own atoms beside it.", "HSE06": 2.95, "HISS": 3.41, "TASK": 2.5, "r²SCAN": 2.24}, {"member": "in charge +1, 6.0 Å into the amorphous La₂O₃ from interface 2, amorphous La₂O₃ over amorphous HfO₂; in charge −1, 3.4 Å into the amorphous La₂O₃ from interface 1, amorphous La₂O₃ under amorphous HfO₂ (started beside O64)", "note": "In HSE06's charge 0 the H is no atom or hydride, but still a proton on an anion, and each electron beyond charge +1 lies on the stack's own atoms beside it.", "HSE06": 3.14, "HISS": 3.68, "TASK": 2.44, "r²SCAN": 2.39}, {"member": "in charge +1, 1.8 Å into the amorphous La₂O₃ from interface 1, amorphous La₂O₃ under amorphous HfO₂; in charge −1, 2.1 Å into the amorphous La₂O₃ from interface 1, amorphous La₂O₃ under amorphous HfO₂ (started beside O67)", "note": "In HSE06 these atoms have left their sites in the clean stack, by up to 1.7 Å: in charge +1, O51; in charge 0, O75. The energies and levels of such a charge include that rearrangement. In HSE06's charge 0 the H is no atom or hydride, but still a proton on an anion, and each electron beyond charge +1 lies on the stack's own atoms beside it. In HSE06's charge 0 and −1 the atoms that have moved or rebonded reach nearly or right across the cell, so that form may need its own periodic images. ", "HSE06": 3.01, "HISS": 3.55, "TASK": 2.26, "r²SCAN": 2.27}, {"member": "in charge +1, 0.2 Å into the amorphous La₂O₃ from interface 1, amorphous La₂O₃ under amorphous HfO₂; in charge −1, 0.9 Å into the amorphous La₂O₃ from interface 1, amorphous La₂O₃ under amorphous HfO₂ (started beside O65)", "note": "In HSE06's charge 0 the H is no atom or hydride, but still a proton on an anion, and each electron beyond charge +1 lies on the stack's own atoms beside it.", "HSE06": 3.11, "HISS": 3.59, "TASK": 2.67, "r²SCAN": 2.43}, {"member": "in charge +1, 2.6 Å into the amorphous HfO₂ from interface 1, amorphous La₂O₃ under amorphous HfO₂; in charge −1, 0.9 Å into the amorphous La₂O₃ from interface 1, amorphous La₂O₃ under amorphous HfO₂ (started beside O42)", "note": "In charge −1 the atoms ended in different forms in HSE06 and r²SCAN, so part of their difference is one of structure. In HSE06's charge 0 the H is no atom or hydride, but still a proton on an anion, and each electron beyond charge +1 lies on the stack's own atoms beside it. In a cell of twice the area, charge +1 relaxed to other bonds, which is part of its change there. In a cell of twice the area, charge 0 didn't stay at the defect or gave no result, so it may be bound only by the small cell.", "HSE06": 2.88, "HISS": 3.35, "TASK": 2.45, "r²SCAN": 2.14}, {"member": "in charge +1, 2.6 Å into the amorphous HfO₂ from interface 1, amorphous La₂O₃ under amorphous HfO₂; in charge −1, 0.4 Å into the amorphous La₂O₃ from interface 1, amorphous La₂O₃ under amorphous HfO₂ (started beside O190)", "note": "In HSE06's charge −1 the atoms that have moved or rebonded reach nearly or right across the cell, so that form may need its own periodic images. A cell of twice the area gave no check of it.", "HSE06": 2.87, "HISS": 3.33, "TASK": 2.24, "r²SCAN": 2.15}, {"member": "in charge +1, 2.1 Å into the amorphous HfO₂ from interface 1, amorphous La₂O₃ under amorphous HfO₂; in charge −1, 0.2 Å into the amorphous HfO₂ from interface 1, amorphous La₂O₃ under amorphous HfO₂ (started beside O147)", "HSE06": 3.01, "HISS": 3.52, "TASK": 2.46, "r²SCAN": 2.33}, {"member": "in charge +1, 5.8 Å into the amorphous HfO₂ from interface 1, amorphous La₂O₃ under amorphous HfO₂; in charge −1, 6.0 Å into the amorphous HfO₂ from interface 1, amorphous La₂O₃ under amorphous HfO₂ (started beside O183)", "note": "In HSE06's charge 0 the H is no atom or hydride, but still a proton on an anion, and each electron beyond charge +1 lies on the stack's own atoms beside it.", "HSE06": 2.98, "HISS": 3.46, "TASK": 2.4, "r²SCAN": 2.29}], "agreement": {"margin": 0.05, "HISS against HSE06": {"on_each_member's_sign": {"agree": 8, "disagree": 0}, "on_each_pair's_order": {"agree": 21, "disagree": 0, "too_close_to_tell": 7}, "mean_difference": 0.493, "mean_absolute_difference_as_percent_of_the_mean_size": 16.5, "mean_absolute_difference_in_changes_between_members_as_percent_of_their_mean_size": 33.2}, "TASK against HSE06": {"on_each_member's_sign": {"agree": 8, "disagree": 0}, "on_each_pair's_order": {"agree": 11, "disagree": 3, "too_close_to_tell": 14}, "mean_difference": -0.566, "mean_absolute_difference_as_percent_of_the_mean_size": 18.9, "mean_absolute_difference_in_changes_between_members_as_percent_of_their_mean_size": 126.5}, "r²SCAN against HSE06": {"on_each_member's_sign": {"agree": 8, "disagree": 0}, "on_each_pair's_order": {"agree": 21, "disagree": 0, "too_close_to_tell": 7}, "mean_difference": -0.714, "mean_absolute_difference_as_percent_of_the_mean_size": 23.8, "mean_absolute_difference_in_changes_between_members_as_percent_of_their_mean_size": 29.2}}}, {"quantity": "the formation energy of charge −1, in eV, with atoms exchanged with their elements and the Fermi level at the valence edge of amorphous La₂O₃"}]}